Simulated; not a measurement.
{"material": "amorphous SiO₂/largely crystalline HfO₂ with an oxide layer of 50% Al and 50% Ra", "family": "dipole layers between amorphous silica and largely crystalline hafnia", "design": {"dopant": "Ra", "codopant": "Al", "share": 50}, "added_cations_1e14_per_cm2": {"Al": 3.63, "Ra": 3.63}, "method": "Learned potentials made this structure. NEP89 quenched the two films, and PET-MAD relaxed them, and then, with every mass set to 25 u, melted the middle of the stack at 5000 K, held it at 3200 K for 4.5 ps, cooled it to 1400 K in 9 ps and then to 100 K, and relaxed it. r²SCAN at 500 eV (PAW, Γ point, dipole correction) then relaxed it for up to 12 steps, towards 0.12 eV/Å. Atoms tagged 0 stayed where the potentials put them, and those tagged 2 moved as one body. The undoped stacks' and crystalline oxides' values were calculated beforehand in the DFT code, with the same PAW files. A threshold shift is the vacuum step of a blank, which is the same stack with a layer of HfO₂, less this stack's.", "check_against_measurements": "This method missed its check: for six elements, differences between mean shifts were 0.32 V off, where 0.25 was allowed and predicting no change gives 0.44. That supports a large change's direction, and not its size. The other quantities are unchecked. Measured with Al alone, in other stacks: +40 mV for each 10¹⁴/cm² (Suarez-Segovia et al., IEEE Electron Device Letters), and +0.12 V for 0.56 nm of its oxide (Zheng et al., IEEE Transactions on Electron Devices, 2022). No measured shift was compared for Ra.", "limits": "There is no silicon channel, gate metal or fixed charge, and the layer was put at the interface by hand. The potentials have no explicit long-range electrostatics. PET-MAD's energies favour large dipoles more than r²SCAN's do, so it probably exaggerates differences between layers. The slab's free faces can set its gap. The melt's height is fixed by an assumed volume for each oxide, which the added thickness mostly repeats.", "note": "This is one small glass. Its step scatters from glass to glass by 0.6 to 1.2 V, depending on the layer, so only the mean of many is a prediction. A state's shares are as the DFT code divides it among the atoms, and another division would give other shares.", "zero_of_the_shifts": "The blank only adds HfO₂ to HfO₂, which should shift nothing, yet its vacuum step lies 0.26 ± 0.05 V from that of the stack with no layer, for an unknown cause. So the zero of these shifts is unsure by about that much, and those from the blank were mostly more negative than the measured ones.", "threshold_shift_of_all_cells_V": {"mean": -0.494, "standard_error": 0.077, "cells": 127, "mean_from_the_stack_with_no_layer": -0.227}, "r2SCAN": {"vacuum_step_hafnia_less_silica_eV": -1.494, "slab_gap_eV": 3.629, "highest_filled_state_shares": {"Si": 0.03, "O": 0.92, "Hf": 0.0, "Ra": 0.04, "Al": 0.0}, "lowest_empty_state_shares": {"Si": 0.0, "O": 0.44, "Hf": 0.52, "Ra": 0.01, "Al": 0.02}, "threshold_shift_V": -0.598, "largest_force_left_eV_per_angstrom": 0.081, "dopants": {"Al": {"effective_coordination_number": 4.16, "oxygen_bond_angstrom": 1.795, "share_of_its_oxygens_on_Si": 0.67, "share_of_its_oxygens_on_Hf": 0.4}, "Ra": {"effective_coordination_number": 6.28, "oxygen_bond_angstrom": 2.803, "share_of_its_oxygens_on_Si": 0.55, "share_of_its_oxygens_on_Hf": 0.55}}, "Si_O_Si_bridges": 40, "oxygens_on_one_Si": 16, "O_O_bonds": 0}, "structure_from_the_learned_potentials": {"cell_angstrom": [10.5, 10.5, 29.0], "elements": "Si O Si Si Si O O O O Si O O Si O O O O O Si O O Si O O Si Si O Si O Si O O O O Si O O Si O Si O O O Si Si O Si Si Si O Si O O O Si O O O O O O O O Si O O O O O Si O O O Hf Hf Hf Hf Hf Hf O Hf O Hf O O O O O Hf Hf O O O O Hf O O O Hf O O O O O Hf O O O O Hf Hf Hf Hf O O O O O O O O Hf O Hf O O O Hf O O O O Hf O O O O Hf O Hf O O Hf O Ra Ra O Ra O O O Al O Al Al O Al Ra O O O O", "tags": "111101100011101111100011001001100010010001111001001111000110010000110111121221211111212122211222211112121211212212112211112112211122112222221222111111111111111111", "positions_angstrom": [[9.813, 1.774, 13.266], [10.302, 1.911, 11.735], [5.93, 8.941, 11.076], [2.731, 7.993, 9.01], [8.864, 7.868, 6.177], [8.978, 5.656, 12.11], [2.359, 7.913, 10.58], [5.533, 2.681, 6.514], [7.373, 4.471, 5.874], [2.384, 2.802, 8.73], [3.489, 10.046, 15.825], [9.378, 7.606, 10.253], [2.456, 4.851, 16.633], [10.433, 10.126, 8.405], [5.002, 10.139, 10.433], [9.058, 1.37, 9.616], [6.938, 8.439, 9.89], [3.323, 1.652, 9.508], [8.066, 7.478, 9.262], [9.747, 3.645, 5.225], [7.304, 3.575, 8.318], [9.928, 2.061, 5.605], [6.59, 9.658, 12.344], [0.311, 1.106, 14.367], [4.35, 5.27, 8.634], [6.373, 3.944, 7.025], [3.2, 9.496, 8.832], [0.784, 9.171, 7.393], [3.167, 4.187, 8.515], [1.849, 6.566, 11.277], [0.741, 5.716, 10.445], [6.188, 0.344, 5.495], [8.029, 0.079, 7.341], [1.421, 7.861, 8.078], [10.0, 6.5, 11.273], [2.064, 2.247, 7.266], [4.922, 0.519, 7.848], [4.787, 5.91, 11.492], [10.311, 8.581, 6.256], [8.949, 4.845, 6.007], [3.718, 6.763, 8.713], [9.391, 2.49, 16.373], [10.035, 3.326, 13.825], [8.478, 4.542, 8.855], [4.125, 0.258, 9.212], [1.906, 10.106, 6.71], [2.13, 1.106, 6.133], [10.074, 2.482, 10.252], [5.07, 1.144, 6.348], [5.334, 5.141, 7.365], [5.915, 3.612, 13.438], [5.856, 2.153, 12.75], [9.226, 3.855, 10.101], [7.745, 5.892, 9.358], [7.746, 10.481, 5.735], [3.649, 1.097, 5.549], [9.071, 6.394, 5.502], [5.056, 5.153, 10.085], [5.486, 4.994, 12.594], [9.815, 1.931, 7.234], [0.899, 1.515, 5.134], [5.101, 3.711, 14.804], [9.45, 4.824, 7.564], [9.256, 0.728, 8.173], [8.181, 7.773, 7.662], [7.981, 8.925, 5.295], [3.153, 5.836, 11.878], [8.366, 1.065, 13.449], [8.751, 1.072, 5.018], [5.086, 9.514, 15.618], [5.169, 7.507, 11.517], [1.007, 2.805, 9.576], [9.011, 7.736, 16.742], [7.09, 9.242, 23.553], [5.198, 7.856, 18.718], [8.84, 6.658, 22.454], [5.338, 1.406, 22.452], [3.633, 5.05, 19.847], [5.338, 6.655, 22.455], [7.144, 4.186, 17.814], [6.943, 5.078, 19.758], [3.25, 8.912, 18.893], [8.586, 2.889, 18.129], [3.784, 6.479, 18.354], [1.837, 0.037, 23.923], [8.628, 3.919, 20.0], [0.093, 5.249, 21.975], [1.988, 3.818, 20.077], [0.089, 9.245, 23.554], [1.838, 6.656, 22.459], [0.086, 10.498, 21.97], [1.822, 0.964, 20.265], [1.751, 1.962, 16.444], [3.587, 10.494, 21.968], [0.089, 3.992, 23.556], [7.09, 2.519, 22.164], [1.836, 2.843, 23.979], [5.586, 9.37, 19.933], [8.811, 7.559, 18.72], [1.192, 7.802, 16.564], [8.866, 6.427, 20.388], [8.84, 8.094, 23.981], [9.257, 5.841, 14.848], [5.338, 0.035, 23.924], [7.102, 0.31, 19.854], [0.09, 7.775, 22.164], [3.183, 3.811, 17.709], [7.4, 1.276, 18.112], [8.837, 0.035, 23.928], [1.894, 7.492, 18.497], [8.84, 1.407, 22.453], [3.589, 9.242, 23.552], [10.469, 10.333, 19.777], [1.839, 8.096, 23.982], [5.335, 1.315, 20.305], [0.239, 8.384, 19.303], [7.091, 10.492, 21.968], [3.588, 7.768, 22.166], [8.483, 9.48, 19.162], [0.824, 0.207, 17.986], [1.768, 6.392, 20.261], [3.81, 0.048, 19.92], [0.088, 2.526, 22.161], [1.879, 2.406, 18.617], [9.601, 5.656, 18.154], [7.09, 7.769, 22.165], [8.836, 5.284, 23.925], [10.36, 6.23, 16.384], [8.961, 1.16, 20.301], [6.043, 0.197, 14.951], [5.339, 2.843, 23.978], [3.585, 5.242, 21.972], [0.025, 4.834, 19.88], [5.296, 6.5, 20.373], [7.086, 5.243, 21.97], [3.588, 2.52, 22.164], [5.337, 5.284, 23.928], [3.587, 3.991, 23.555], [8.84, 2.843, 23.981], [1.836, 1.408, 22.45], [5.271, 3.993, 19.73], [5.339, 8.094, 23.978], [7.089, 3.99, 23.553], [1.839, 5.286, 23.935], [5.318, 2.354, 16.817], [2.601, 7.749, 14.311], [5.063, 8.206, 14.709], [8.863, 10.264, 15.917], [1.135, 4.378, 15.723], [7.428, 4.024, 13.852], [0.056, 3.102, 18.685], [6.635, 0.663, 13.234], [0.69, 7.11, 12.345], [8.968, 4.717, 13.568], [0.413, 2.688, 15.445], [5.647, 9.094, 17.108], [2.306, 0.346, 16.865], [6.391, 6.044, 15.567], [3.392, 5.771, 15.759], [3.399, 1.0, 18.179], [6.92, 6.808, 18.443], [1.479, 5.598, 17.771]]}, "structure_after_r2SCAN": {"cell_angstrom": [10.5, 10.5, 29.0], "elements": "Si O Si Si Si O O O O Si O O Si O O O O O Si O O Si O O Si Si O Si O Si O O O O Si O O Si O Si O O O Si Si O Si Si Si O Si O O O Si O O O O O O O O Si O O O O O Si O O O Hf Hf Hf Hf Hf Hf O Hf O Hf O O O O O Hf Hf O O O O Hf O O O Hf O O O O O Hf O O O O Hf Hf Hf Hf O O O O O O O O Hf O Hf O O O Hf O O O O Hf O O O O Hf O Hf O O Hf O Ra Ra O Ra O O O Al O Al Al O Al Ra O O O O", "tags": "111101100011101111100011001001100010010001111001001111000110010000110111121221211111212122211222211112121211212212112211112112211122112222221222111111111111111111", "positions_angstrom": [[9.911, 2.041, 13.376], [10.332, 2.082, 11.807], [6.055, 9.082, 11.085], [2.733, 7.992, 9.014], [8.864, 7.868, 6.177], [9.02, 5.759, 12.201], [2.368, 7.918, 10.579], [5.533, 2.681, 6.514], [7.373, 4.471, 5.874], [2.384, 2.802, 8.73], [3.623, 10.443, 15.938], [9.498, 7.535, 10.209], [2.564, 5.27, 16.728], [10.433, 10.126, 8.405], [5.066, 10.197, 10.398], [9.102, 1.384, 9.631], [7.115, 8.551, 9.944], [3.324, 1.657, 9.505], [8.136, 7.493, 9.279], [9.747, 3.645, 5.225], [7.304, 3.575, 8.318], [9.928, 2.061, 5.605], [6.667, 9.896, 12.325], [0.423, 1.44, 14.501], [4.35, 5.27, 8.634], [6.373, 3.944, 7.025], [3.206, 9.499, 8.851], [0.784, 9.171, 7.393], [3.167, 4.187, 8.515], [1.938, 6.598, 11.376], [0.853, 5.666, 10.599], [6.188, 0.344, 5.495], [8.029, 0.079, 7.341], [1.421, 7.861, 8.078], [10.091, 6.512, 11.338], [2.064, 2.247, 7.266], [4.922, 0.519, 7.848], [4.897, 6.047, 11.491], [10.311, 8.581, 6.256], [8.949, 4.845, 6.007], [3.718, 6.763, 8.713], [9.56, 2.931, 16.507], [10.12, 3.611, 13.895], [8.468, 4.563, 8.858], [4.131, 0.267, 9.212], [1.906, 10.106, 6.71], [2.13, 1.106, 6.133], [10.085, 2.528, 10.282], [5.07, 1.144, 6.348], [5.334, 5.141, 7.365], [6.012, 3.87, 13.498], [6.047, 2.413, 12.795], [9.235, 3.898, 10.099], [7.734, 5.92, 9.353], [7.746, 10.481, 5.735], [3.649, 1.097, 5.549], [9.071, 6.394, 5.502], [5.046, 5.213, 10.097], [5.74, 5.216, 12.548], [9.815, 1.931, 7.234], [0.899, 1.515, 5.134], [5.015, 4.006, 14.728], [9.45, 4.824, 7.564], [9.256, 0.728, 8.173], [8.181, 7.773, 7.662], [7.981, 8.925, 5.295], [3.294, 5.986, 11.988], [8.488, 1.286, 13.565], [8.751, 1.072, 5.018], [5.168, 9.844, 15.635], [5.281, 7.646, 11.468], [1.013, 2.811, 9.577], [9.189, 8.183, 16.867], [7.28, 9.702, 23.681], [5.367, 8.3, 18.81], [9.03, 7.118, 22.582], [5.528, 1.867, 22.579], [3.805, 5.513, 19.966], [5.528, 7.116, 22.583], [7.289, 4.655, 17.944], [7.126, 5.546, 19.868], [3.425, 9.344, 19.056], [8.749, 3.379, 18.241], [3.954, 6.918, 18.453], [2.027, 0.497, 24.05], [8.805, 4.384, 20.124], [0.283, 5.71, 22.103], [2.182, 4.258, 20.194], [0.279, 9.705, 23.682], [2.028, 7.117, 22.586], [0.275, 10.959, 22.098], [2.013, 1.421, 20.399], [1.923, 2.375, 16.533], [3.777, 10.954, 22.095], [0.279, 4.453, 23.684], [7.28, 2.98, 22.292], [2.026, 3.303, 24.107], [5.796, 9.868, 19.944], [8.988, 8.02, 18.832], [1.349, 8.206, 16.668], [9.057, 6.899, 20.521], [9.03, 8.554, 24.109], [9.34, 6.152, 14.985], [5.528, 0.495, 24.052], [7.3, 0.795, 19.967], [0.28, 8.235, 22.291], [3.333, 4.252, 17.795], [7.554, 1.762, 18.235], [9.027, 0.496, 24.056], [2.066, 7.937, 18.568], [9.03, 1.867, 22.581], [3.779, 9.703, 23.68], [10.657, 10.768, 19.898], [2.028, 8.557, 24.11], [5.518, 1.77, 20.45], [0.435, 8.83, 19.436], [7.281, 10.953, 22.096], [3.778, 8.229, 22.294], [8.679, 9.955, 19.264], [1.02, 0.654, 18.122], [1.952, 6.842, 20.38], [3.997, 0.507, 20.032], [0.278, 2.987, 22.289], [2.05, 2.852, 18.718], [9.753, 6.099, 18.288], [7.28, 8.23, 22.292], [9.026, 5.745, 24.053], [10.461, 6.641, 16.488], [9.153, 1.617, 20.443], [6.168, 0.495, 14.989], [5.529, 3.303, 24.106], [3.775, 5.702, 22.1], [0.225, 5.289, 19.99], [5.454, 6.986, 20.505], [7.276, 5.704, 22.098], [3.778, 2.98, 22.292], [5.527, 5.744, 24.056], [3.777, 4.452, 23.683], [9.03, 3.304, 24.109], [2.026, 1.869, 22.578], [5.447, 4.476, 19.908], [5.529, 8.554, 24.106], [7.279, 4.451, 23.681], [2.028, 5.746, 24.062], [5.431, 2.762, 16.828], [2.609, 8.2, 14.301], [5.064, 8.592, 14.662], [8.892, 10.742, 16.143], [1.234, 4.765, 15.852], [7.473, 4.28, 14.107], [0.234, 3.554, 18.81], [6.765, 0.892, 13.275], [0.759, 7.193, 12.393], [9.004, 4.978, 13.761], [0.561, 3.054, 15.536], [5.772, 9.333, 17.081], [2.478, 0.774, 16.978], [6.286, 6.403, 15.635], [3.468, 6.209, 15.843], [3.584, 1.433, 18.287], [7.105, 7.278, 18.602], [1.619, 6.02, 17.904]]}, "run_times": ["melt and quench of 2 cells with the learned potential PET-MAD, 64 runs (162 atoms): 1,942 to 4,843 s each on 4 vCPUs (AMD EPYC, Intel Xeon).", "r²SCAN relaxation, 128 runs (162 atoms): 213 to 3,487 s each on 16 vCPUs (AMD EPYC, Intel Xeon).", "HSE06 single point, 4 runs (162 atoms): 489 to 642 s each on 16 vCPUs (AMD EPYC)."]}